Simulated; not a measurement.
{"series": "Core levels after adsorption of MeOH on bare oxides", "what_changes": "the oxide", "about": "These values are gathered from the members' own records, and the series may have further members that aren't given here. A pair of members is compared in the methods that have both. The methods disagree on it if two put it in opposite orders, each by more than any stated margin, and it's otherwise too close to tell if one is within that margin. Signs are counted likewise. A percentage is null where the mean size is within the margin. Agreement between methods doesn't show that they're right.", "quantities": [{"quantity": "O 1s binding energy from the clean face's vacuum level, in eV", "methods_and_checks": ["Plane-wave PAW DFT in VASP 6.6.1, as the difference of total energies with and without a core hole, corrected on a surface for the hole's periodic images. Each functional takes the same structure, which r²SCAN+rVV10 in our DFT code relaxed, mostly from a learned potential's proposal. Each element's binding energies are tied to one measured line, so the functionals' agreement on their size shows little, and it's their changes between members that test them. The runs have a frozen core, and on our test molecules r²SCAN's 2p shifts of Al, Si, P and S were on average 6 to 7% larger than all-electron PySCF's, by up to 0.6 eV, and some metals' were off by as large a share or more. A small shift whose initial- and final-state parts nearly cancel can be off by a larger one. A member with unlike atoms of an element gives the sort that its note names. Unless the quantity names an element, that atom can be of another element from one member to the next, as the one that binds comes first. Outside metals each face has its own zero, its vacuum level, so a change of binding energy between faces includes that of their potentials, and spectra wouldn't show it as it stands. Members can differ in their site and coverage, and their own records have the known errors."], "members": [{"member": "bare MgO(100)", "note": "1s of O in MeOH, bonded to H and C, and to Mg of the surface", "r²SCAN": 537.47, "HSE06": 537.44, "PBEsol": 537.5}, {"member": "bare α-Al₂O₃(0001)", "note": "1s of O in MeOH, bonded to H and C, and to Al of the surface", "r²SCAN": 540.32, "HSE06": 540.32, "PBEsol": 540.31}, {"member": "bare anatase TiO₂(101)", "note": "1s of O in MeOH, bonded to H and C, and to Ti of the surface", "r²SCAN": 539.22, "HSE06": 539.29, "PBEsol": 539.19}, {"member": "bare Cu₂O(111)", "note": "1s of O in MeOH, bonded to H and C, and to Cu of the surface; its own record has a doubt; its sort is unchecked against measurements", "r²SCAN": 538.94, "HSE06": 538.95, "PBEsol": 538.97}, {"member": "bare wurtzite ZnO(10-10)", "note": "1s of O in MeOH, bonded to H and C, and to Zn of the surface", "r²SCAN": 538.07, "HSE06": 538.08, "PBEsol": 538.08}, {"member": "bare β-Ga₂O₃(010)", "note": "1s of O in MeOH, bonded to H and C, and to Ga of the surface; its sort is unchecked against measurements", "r²SCAN": 539.0, "HSE06": 539.01, "PBEsol": 539.02}, {"member": "bare monoclinic ZrO₂(-111)", "note": "1s of O in MeOH, bonded to H and C, and to Zr of the surface; its sort is unchecked against measurements", "r²SCAN": 537.79, "HSE06": 537.79, "PBEsol": 537.84}, {"member": "bare bixbyite In₂O₃(111)", "note": "1s of O in MeOH, bonded to H and C, and to In of the surface", "r²SCAN": 538.26, "HSE06": 538.27, "PBEsol": 538.26}, {"member": "bare hexagonal La₂O₃(0001)", "note": "1s of O in MeOH, bonded to H and C, and to La of the surface; its own record has a doubt; its sort is unchecked against measurements. Its energy was slow to settle, as La₂O₃'s is without a hole too.", "r²SCAN": 537.06, "HSE06": 537.08, "PBEsol": 537.1}, {"member": "bare monoclinic HfO₂(-111)", "note": "1s of O in MeOH, bonded to H and C, and to Hf of the surface; its sort is unchecked against measurements", "r²SCAN": 537.89, "HSE06": 537.88, "PBEsol": 537.94}], "agreement": {"margin": 0.1, "all methods": {"on_each_member's_sign": {"agree": 10, "disagree": 0}, "on_each_pair's_order": {"agree": 43, "disagree": 0, "too_close_to_tell": 2}}, "HSE06 against r²SCAN": {"on_each_member's_sign": {"agree": 10, "disagree": 0}, "on_each_pair's_order": {"agree": 43, "disagree": 0, "too_close_to_tell": 2}, "mean_difference": 0.009, "mean_absolute_difference_as_percent_of_the_mean_size": 0.0, "mean_absolute_difference_in_changes_between_members_as_percent_of_their_mean_size": 2.3}, "PBEsol against r²SCAN": {"on_each_member's_sign": {"agree": 10, "disagree": 0}, "on_each_pair's_order": {"agree": 43, "disagree": 0, "too_close_to_tell": 2}, "mean_difference": 0.019, "mean_absolute_difference_as_percent_of_the_mean_size": 0.0, "mean_absolute_difference_in_changes_between_members_as_percent_of_their_mean_size": 2.8}}}, {"quantity": "shift from free MeOH's O bonded to H and C, in eV", "methods_and_checks": ["Plane-wave PAW DFT in VASP 6.6.1, as the difference of total energies with and without a core hole, corrected on a surface for the hole's periodic images. Each functional takes the same structure, which r²SCAN+rVV10 in our DFT code relaxed, mostly from a learned potential's proposal. Each element's binding energies are tied to one measured line, so the functionals' agreement on their size shows little, and it's their changes between members that test them. The runs have a frozen core, and on our test molecules r²SCAN's 2p shifts of Al, Si, P and S were on average 6 to 7% larger than all-electron PySCF's, by up to 0.6 eV, and some metals' were off by as large a share or more. A small shift whose initial- and final-state parts nearly cancel can be off by a larger one. A member with unlike atoms of an element gives the sort that its note names. Unless the quantity names an element, that atom can be of another element from one member to the next, as the one that binds comes first. Outside metals each face has its own zero, its vacuum level, so a change of binding energy between faces includes that of their potentials, and spectra wouldn't show it as it stands. Members can differ in their site and coverage, and their own records have the known errors."], "members": [{"member": "bare MgO(100)", "note": "1s of O in MeOH, bonded to H and C, and to Mg of the surface; counted from free MeOH's O bonded to H and C", "r²SCAN": -1.63, "HSE06": -1.66, "PBEsol": -1.68}, {"member": "bare α-Al₂O₃(0001)", "note": "1s of O in MeOH, bonded to H and C, and to Al of the surface; counted from free MeOH's O bonded to H and C", "r²SCAN": 1.22, "HSE06": 1.22, "PBEsol": 1.13}, {"member": "bare anatase TiO₂(101)", "note": "1s of O in MeOH, bonded to H and C, and to Ti of the surface; counted from free MeOH's O bonded to H and C", "r²SCAN": 0.12, "HSE06": 0.19, "PBEsol": 0.01}, {"member": "bare Cu₂O(111)", "note": "1s of O in MeOH, bonded to H and C, and to Cu of the surface; counted from free MeOH's O bonded to H and C; its own record has a doubt; its sort is unchecked against measurements", "r²SCAN": -0.16, "HSE06": -0.15, "PBEsol": -0.21}, {"member": "bare wurtzite ZnO(10-10)", "note": "1s of O in MeOH, bonded to H and C, and to Zn of the surface; counted from free MeOH's O bonded to H and C", "r²SCAN": -1.03, "HSE06": -1.02, "PBEsol": -1.1}, {"member": "bare β-Ga₂O₃(010)", "note": "1s of O in MeOH, bonded to H and C, and to Ga of the surface; counted from free MeOH's O bonded to H and C; its sort is unchecked against measurements", "r²SCAN": -0.1, "HSE06": -0.09, "PBEsol": -0.16}, {"member": "bare monoclinic ZrO₂(-111)", "note": "1s of O in MeOH, bonded to H and C, and to Zr of the surface; counted from free MeOH's O bonded to H and C; its sort is unchecked against measurements", "r²SCAN": -1.31, "HSE06": -1.31, "PBEsol": -1.34}, {"member": "bare bixbyite In₂O₃(111)", "note": "1s of O in MeOH, bonded to H and C, and to In of the surface; counted from free MeOH's O bonded to H and C", "r²SCAN": -0.84, "HSE06": -0.83, "PBEsol": -0.92}, {"member": "bare hexagonal La₂O₃(0001)", "note": "1s of O in MeOH, bonded to H and C, and to La of the surface; counted from free MeOH's O bonded to H and C; its own record has a doubt; its sort is unchecked against measurements. Its energy was slow to settle, as La₂O₃'s is without a hole too.", "r²SCAN": -2.04, "HSE06": -2.02, "PBEsol": -2.08}, {"member": "bare monoclinic HfO₂(-111)", "note": "1s of O in MeOH, bonded to H and C, and to Hf of the surface; counted from free MeOH's O bonded to H and C; its sort is unchecked against measurements", "r²SCAN": -1.21, "HSE06": -1.22, "PBEsol": -1.24}], "agreement": {"margin": 0.1, "all methods": {"on_each_member's_sign": {"agree": 8, "disagree": 0, "too_close_to_tell": 2}, "on_each_pair's_order": {"agree": 43, "disagree": 0, "too_close_to_tell": 2}}, "HSE06 against r²SCAN": {"on_each_member's_sign": {"agree": 9, "disagree": 0, "too_close_to_tell": 1}, "on_each_pair's_order": {"agree": 43, "disagree": 0, "too_close_to_tell": 2}, "mean_difference": 0.009, "mean_absolute_difference_as_percent_of_the_mean_size": 1.8, "mean_absolute_difference_in_changes_between_members_as_percent_of_their_mean_size": 2.3}, "PBEsol against r²SCAN": {"on_each_member's_sign": {"agree": 8, "disagree": 0, "too_close_to_tell": 2}, "on_each_pair's_order": {"agree": 43, "disagree": 0, "too_close_to_tell": 2}, "mean_difference": -0.061, "mean_absolute_difference_as_percent_of_the_mean_size": 6.3, "mean_absolute_difference_in_changes_between_members_as_percent_of_their_mean_size": 2.8}}}, {"quantity": "C 1s binding energy from the clean face's vacuum level, in eV", "methods_and_checks": ["Plane-wave PAW DFT in VASP 6.6.1, as the difference of total energies with and without a core hole, corrected on a surface for the hole's periodic images. Each functional takes the same structure, which r²SCAN+rVV10 in our DFT code relaxed, mostly from a learned potential's proposal. Each element's binding energies are tied to one measured line, so the functionals' agreement on their size shows little, and it's their changes between members that test them. The runs have a frozen core, and on our test molecules r²SCAN's 2p shifts of Al, Si, P and S were on average 6 to 7% larger than all-electron PySCF's, by up to 0.6 eV, and some metals' were off by as large a share or more. A small shift whose initial- and final-state parts nearly cancel can be off by a larger one. A member with unlike atoms of an element gives the sort that its note names. Unless the quantity names an element, that atom can be of another element from one member to the next, as the one that binds comes first. Outside metals each face has its own zero, its vacuum level, so a change of binding energy between faces includes that of their potentials, and spectra wouldn't show it as it stands. Members can differ in their site and coverage, and their own records have the known errors."], "members": [{"member": "bare MgO(100)", "note": "1s of C in MeOH, bonded to 3 H and O", "r²SCAN": 291.37, "HSE06": 291.41, "PBEsol": 291.29}, {"member": "bare α-Al₂O₃(0001)", "note": "1s of C in MeOH, bonded to 3 H and O", "r²SCAN": 292.76, "HSE06": 292.82, "PBEsol": 292.64}, {"member": "bare anatase TiO₂(101)", "note": "1s of C in MeOH, bonded to 3 H and O", "r²SCAN": 292.32, "HSE06": 292.4, "PBEsol": 292.19}, {"member": "bare Cu₂O(111)", "note": "1s of C in MeOH, bonded to 3 H and O; its own record has a doubt; its sort is unchecked against measurements. Its energy was slow to settle, probably as electrons drifted into a level that the hole pulls down, so every functional's value may include some or all of that transfer.", "HSE06": 292.13, "PBEsol": 291.92}, {"member": "bare wurtzite ZnO(10-10)", "note": "1s of C in MeOH, bonded to 3 H and O", "r²SCAN": 291.81, "HSE06": 291.89, "PBEsol": 291.67}, {"member": "bare β-Ga₂O₃(010)", "note": "1s of C in MeOH, bonded to 3 H and O; its sort is unchecked against measurements", "r²SCAN": 292.62, "HSE06": 292.68, "PBEsol": 292.51}, {"member": "bare monoclinic ZrO₂(-111)", "note": "1s of C in MeOH, bonded to 3 H and O; its sort is unchecked against measurements", "r²SCAN": 291.71, "HSE06": 291.76, "PBEsol": 291.62}, {"member": "bare bixbyite In₂O₃(111)", "note": "1s of C in MeOH, bonded to 3 H and O", "r²SCAN": 291.99, "HSE06": 292.03, "PBEsol": 291.87}, {"member": "bare hexagonal La₂O₃(0001)", "note": "1s of C in MeOH, bonded to 3 H and O; its own record has a doubt; its sort is unchecked against measurements. Its energy was slow to settle, as La₂O₃'s is without a hole too.", "r²SCAN": 291.14, "HSE06": 291.2, "PBEsol": 291.04}, {"member": "bare monoclinic HfO₂(-111)", "note": "1s of C in MeOH, bonded to 3 H and O; its sort is unchecked against measurements", "r²SCAN": 291.82, "HSE06": 291.87, "PBEsol": 291.73}]}, {"quantity": "shift from free MeOH's C bonded to 3 H and O, in eV", "methods_and_checks": ["Plane-wave PAW DFT in VASP 6.6.1, as the difference of total energies with and without a core hole, corrected on a surface for the hole's periodic images. Each functional takes the same structure, which r²SCAN+rVV10 in our DFT code relaxed, mostly from a learned potential's proposal. Each element's binding energies are tied to one measured line, so the functionals' agreement on their size shows little, and it's their changes between members that test them. The runs have a frozen core, and on our test molecules r²SCAN's 2p shifts of Al, Si, P and S were on average 6 to 7% larger than all-electron PySCF's, by up to 0.6 eV, and some metals' were off by as large a share or more. A small shift whose initial- and final-state parts nearly cancel can be off by a larger one. A member with unlike atoms of an element gives the sort that its note names. Unless the quantity names an element, that atom can be of another element from one member to the next, as the one that binds comes first. Outside metals each face has its own zero, its vacuum level, so a change of binding energy between faces includes that of their potentials, and spectra wouldn't show it as it stands. Members can differ in their site and coverage, and their own records have the known errors."], "members": [{"member": "bare MgO(100)", "note": "1s of C in MeOH, bonded to 3 H and O; counted from free MeOH's C bonded to 3 H and O", "r²SCAN": -1.13, "HSE06": -1.11, "PBEsol": -1.19}, {"member": "bare α-Al₂O₃(0001)", "note": "1s of C in MeOH, bonded to 3 H and O; counted from free MeOH's C bonded to 3 H and O", "r²SCAN": 0.26, "HSE06": 0.3, "PBEsol": 0.16}, {"member": "bare anatase TiO₂(101)", "note": "1s of C in MeOH, bonded to 3 H and O; counted from free MeOH's C bonded to 3 H and O", "r²SCAN": -0.18, "HSE06": -0.12, "PBEsol": -0.29}, {"member": "bare Cu₂O(111)", "note": "1s of C in MeOH, bonded to 3 H and O; counted from free MeOH's C bonded to 3 H and O; its own record has a doubt; its sort is unchecked against measurements. Its energy was slow to settle, probably as electrons drifted into a level that the hole pulls down, so every functional's value may include some or all of that transfer.", "HSE06": -0.4, "PBEsol": -0.56}, {"member": "bare wurtzite ZnO(10-10)", "note": "1s of C in MeOH, bonded to 3 H and O; counted from free MeOH's C bonded to 3 H and O", "r²SCAN": -0.69, "HSE06": -0.63, "PBEsol": -0.81}, {"member": "bare β-Ga₂O₃(010)", "note": "1s of C in MeOH, bonded to 3 H and O; counted from free MeOH's C bonded to 3 H and O; its sort is unchecked against measurements", "r²SCAN": 0.12, "HSE06": 0.16, "PBEsol": 0.03}, {"member": "bare monoclinic ZrO₂(-111)", "note": "1s of C in MeOH, bonded to 3 H and O; counted from free MeOH's C bonded to 3 H and O; its sort is unchecked against measurements", "r²SCAN": -0.8, "HSE06": -0.76, "PBEsol": -0.86}, {"member": "bare bixbyite In₂O₃(111)", "note": "1s of C in MeOH, bonded to 3 H and O; counted from free MeOH's C bonded to 3 H and O", "r²SCAN": -0.52, "HSE06": -0.49, "PBEsol": -0.61}, {"member": "bare hexagonal La₂O₃(0001)", "note": "1s of C in MeOH, bonded to 3 H and O; counted from free MeOH's C bonded to 3 H and O; its own record has a doubt; its sort is unchecked against measurements. Its energy was slow to settle, as La₂O₃'s is without a hole too.", "r²SCAN": -1.36, "HSE06": -1.32, "PBEsol": -1.44}, {"member": "bare monoclinic HfO₂(-111)", "note": "1s of C in MeOH, bonded to 3 H and O; counted from free MeOH's C bonded to 3 H and O; its sort is unchecked against measurements", "r²SCAN": -0.68, "HSE06": -0.66, "PBEsol": -0.75}]}, {"quantity": "shift from the substrate's own line, of a surface atom that the species has changed, in eV", "methods_and_checks": ["Plane-wave PAW DFT in VASP 6.6.1, as the difference of total energies with and without a core hole, corrected on a surface for the hole's periodic images. Each functional takes the same structure, which r²SCAN+rVV10 in our DFT code relaxed, mostly from a learned potential's proposal. Each element's binding energies are tied to one measured line, so the functionals' agreement on their size shows little, and it's their changes between members that test them. The runs have a frozen core, and on our test molecules r²SCAN's 2p shifts of Al, Si, P and S were on average 6 to 7% larger than all-electron PySCF's, by up to 0.6 eV, and some metals' were off by as large a share or more. A small shift whose initial- and final-state parts nearly cancel can be off by a larger one. A member with unlike atoms of an element gives the sort that its note names. Unless the quantity names an element, that atom can be of another element from one member to the next, as the one that binds comes first. Outside metals each face has its own zero, its vacuum level, so a change of binding energy between faces includes that of their potentials, and spectra wouldn't show it as it stands. Members can differ in their site and coverage, and their own records have the known errors."], "members": [{"member": "bare MgO(100)", "note": "2p3/2 of surface Mg bonded to 5 O, and to O of the species", "r²SCAN": 0.58, "HSE06": 0.64, "PBEsol": 0.58}, {"member": "bare α-Al₂O₃(0001)", "note": "2p3/2 of surface Al bonded to 3 O, and to O of the species", "r²SCAN": -0.06, "HSE06": -0.01, "PBEsol": 0.05}, {"member": "bare anatase TiO₂(101)", "note": "2p3/2 of surface Ti bonded to 5 O, and to O of the species", "r²SCAN": 0.04, "HSE06": 0.02, "PBEsol": 0.04}, {"member": "bare Cu₂O(111)", "note": "2p3/2 of surface Cu bonded to O, and to O of the species; its own record has a doubt; its sort is unchecked against measurements", "r²SCAN": 0.3, "HSE06": 0.31, "PBEsol": 0.28}, {"member": "bare wurtzite ZnO(10-10)", "note": "2p3/2 of surface Zn bonded to 3 O, and to O of the species", "r²SCAN": 0.19, "HSE06": 0.2, "PBEsol": 0.2}, {"member": "bare β-Ga₂O₃(010)", "note": "2p3/2 of surface Ga bonded to 3 O, and to O of the species; its sort is unchecked against measurements", "r²SCAN": -0.16, "HSE06": -0.18, "PBEsol": -0.1}, {"member": "bare monoclinic ZrO₂(-111)", "note": "3d5/2 of surface Zr bonded to 6 O, and to O of the species; its sort is unchecked against measurements", "r²SCAN": 0.06, "HSE06": 0.08, "PBEsol": 0.04}, {"member": "bare bixbyite In₂O₃(111)", "note": "3d5/2 of surface In bonded to 5 O, and to O of the species", "r²SCAN": -0.1, "HSE06": -0.11, "PBEsol": -0.07}, {"member": "bare monoclinic HfO₂(-111)", "note": "4f7/2 of surface Hf bonded to 6 O, and to O of the species; its sort is unchecked against measurements", "r²SCAN": 0.08, "HSE06": 0.1, "PBEsol": 0.07}], "agreement": {"margin": 0.1, "all methods": {"on_each_member's_sign": {"agree": 3, "disagree": 0, "too_close_to_tell": 6}, "on_each_pair's_order": {"agree": 25, "disagree": 0, "too_close_to_tell": 11}}, "HSE06 against r²SCAN": {"on_each_member's_sign": {"agree": 4, "disagree": 0, "too_close_to_tell": 5}, "on_each_pair's_order": {"agree": 27, "disagree": 0, "too_close_to_tell": 9}, "mean_difference": 0.0133, "mean_absolute_difference_as_percent_of_the_mean_size": 14.0, "mean_absolute_difference_in_changes_between_members_as_percent_of_their_mean_size": 12.8}, "PBEsol against r²SCAN": {"on_each_member's_sign": {"agree": 3, "disagree": 0, "too_close_to_tell": 6}, "on_each_pair's_order": {"agree": 26, "disagree": 0, "too_close_to_tell": 10}, "mean_difference": 0.0178, "mean_absolute_difference_as_percent_of_the_mean_size": 16.6, "mean_absolute_difference_in_changes_between_members_as_percent_of_their_mean_size": 18.1}}}]}